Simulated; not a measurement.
{"formula": "Bi2NiO6", "space_group": "P4_2/mnm", "property": "core-level binding energy in X-ray photoemission", "of": {"line": "Bi 4f7/2"}, "method": {"name": "HSE06 without the valence electrons' spin–orbit coupling, with a core electron taken out of one atom in a supercell of 72 atoms, and the valence electrons relaxed (ΔSCF)", "program": "dft", "known_error": "In our tests without moments, this calculation in HSE06 put 15 measured lines of elements past Ti too low by 0.4 to 2.8 eV, so only differences between one element's crystals should be set against measurements."}, "notes": ["The spins were started in the crystal's antiferromagnetic order, but without its U.", "Counted from the valence band's top, an energy tells as much of that top as of the atom's charge, and a spectrum that is counted from the Fermi level would lie higher.", "The energies are the calculation's own, with no measured line to set their scale. In the supercell, the DFT code's search for a lower state of the electrons was off. Satellites, vibrations and surfaces are left out.", "The remaining notes are on the crystal's structure and ground state.", "In our tests on oxides of divalent Mn or Ni, the gap in r²SCAN with a U was mostly too narrow, by up to 1.8 eV.", "r²SCAN+U can choose the wrong magnetic order, or give one to a crystal that really has none."], "caution": "Some of these results are doubtful; see the notes after them.", "values": {"binding_energy_from_the_valence_band_top_eV": null, "counted_from": "the valence band's top"}, "structure": {"cell": {"a": 4.83, "c": 9.727}, "sites": [["Bi", "4e", 0, 0, 0.3329], ["Ni", "2a", 0, 0, 0], ["O", "4f", 0.3012, 0.3012, 0], ["O", "8j", 0.309, 0.309, 0.3366]], "relaxed_in": "r²SCAN+U (U = 2.4 eV on Ni)", "starting_structure": "a calculated one from the Materials Project"}, "ground_state": {"method": "r²SCAN+U", "program": "dft", "energy_above_hull_meV_per_atom": 13, "magnetic_order": "antiferromagnetic"}, "notes_on_the_results": {"notes": ["The hole leaves the supercell charged, and the permittivity with which that is corrected for couldn't be calculated. So the energies are too low, by up to about 1.5 eV in a supercell of the usual size, and aren't counted as this crystal's values. The range over the sites needs no such correction.", "These are the figures that aren't counted. Bi 158.33 eV.", "The remaining notes are on the crystal's structure and ground state.", "The ground state's band edges weren't searched for again with spin–orbit coupling, so its gap with that may be too wide."]}, "run_times": {"this_property": ["HSE06 single point (36 atoms, 54 k-points, spin-polarised): 31 min on 16 vCPUs (AMD EPYC).", "PBEsol+U DFPT permittivity and Born charges with their ground state (36 atoms, 72 k-points, 360-point k-mesh for the field's response in a reduced basis, spin-polarised): 15 min on 32 vCPUs (AMD EPYC).", "HSE06 ΔSCF core-level binding energy from a ground state and a core-hole run (72 atoms, 3×3×3 k-mesh, spin-polarised): 3.0 h on 32 vCPUs (AMD EPYC).", "r²SCAN+U single point, 2 runs (36 atoms, spin-polarised): 27 s (54 k-points) and 2.0 min (72 k-points) on 16 vCPUs (Intel Xeon).", "r²SCAN single point (36 atoms, 54 k-points, spin-polarised): 42 s on 16 vCPUs (AMD EPYC).", "r²SCAN ΔSCF core-level binding energy from a ground state and a core-hole run (72 atoms, 36 k-points, spin-polarised): 13 min on 16 vCPUs (AMD EPYC).", "Together these used 117 vCPU-hours."]}}